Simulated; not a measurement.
{"formula": "C19H19NO", "space_group": "Cc", "property": "Bader charges", "method": {"name": "r²SCAN+rVV10, with Bader's analysis of the density", "program": "our DFT code", "known_error": "In our tests on over 100 crystals, our DFT code's and VASP's mean charges of an element differed by 0.01 e in the median, and by about 0.3 e at most, in perchlorates, where our DFT code's match a calculation with all the electrons."}, "notes": ["Sites are numbered by element in the order of the structure's list, and are given only where an element's atoms differ by 0.05 e or more.", "A Bader charge is not an oxidation state: in a salt it's usually smaller, and in an alloy it also counts how the atoms share the space.", "Our own script averages the atoms' charges, and gives any maximum of the density on a bond between two like atoms of a non-metal or metalloid to those atoms.", "The remaining notes are on the crystal's structure and ground state.", "In a crystal of molecules, the gap in r²SCAN+rVV10 was typically 35 to 45% narrower than by G₀W₀ in our tests."], "structure": {"cell": {"a": 12.096, "b": 10.13, "c": 11.22, "beta": 97.5}, "sites": [["C", "4a", 0, 0.0102, 0], ["C", "4a", 0.0169, 0.3861, 0.8409], ["C", "4a", 0.0316, 0.123, 0.4416], ["C", "4a", 0.0442, 0.4529, 0.4974], ["C", "4a", 0.0638, 0.4211, 0.9562], ["C", "4a", 0.1134, 0.0526, 0.0707], ["C", "4a", 0.1534, 0.1467, 0.4981], ["C", "4a", 0.159, 0.0802, 0.622], ["C", "4a", 0.1947, 0.0851, 0.98], ["C", "4a", 0.2273, 0.0532, 0.4354], ["C", "4a", 0.2638, 0.4672, 0.2545], ["C", "4a", 0.2856, 0.4085, 0.7098], ["C", "4a", 0.3143, 0.3564, 0.2129], ["C", "4a", 0.3597, 0.3955, 0.6257], ["C", "4a", 0.3871, 0.371, 0.1274], ["C", "4a", 0.4126, 0.4949, 0.0832], ["C", "4a", 0.4488, 0.2688, 0.9623], ["C", "4a", 0.4536, 0.0204, 0.2717], ["C", "4a", 0.478, 0.1333, 0.9219], ["H", "4a", 0.0269, 0.112, 0.344], ["H", "4a", 0.0283, 0.2889, 0.8041], ["H", "4a", 0.0789, 0.4221, 0.5867], ["H", "4a", 0.1045, 0.1311, 0.1355], ["H", "4a", 0.115, 0.3524, 0.0135], ["H", "4a", 0.1058, 0.1261, 0.6817], ["H", "4a", 0.1561, 0.1473, 0.9065], ["H", "4a", 0.1796, 0.2496, 0.4976], ["H", "4a", 0.2129, 0.0622, 0.3377], ["H", "4a", 0.2071, 0.4563, 0.3211], ["H", "4a", 0.244, 0.0746, 0.6685], ["H", "4a", 0.2457, 0.3213, 0.7405], ["H", "4a", 0.2674, 0.1376, 0.0244], ["H", "4a", 0.298, 0.2582, 0.2451], ["H", "4a", 0.3154, 0.074, 0.4643], ["H", "4a", 0.368, 0.2952, 0.912], ["H", "4a", 0.3788, 0.2977, 0.5939], ["H", "4a", 0.4158, 0.045, 0.1814], ["H", "4a", 0.4714, 0.4162, 0.4314], ["O", "4a", 0.4338, 0.2591, 0.0874], ["N", "4a", 0.4339, 0.1008, 0.8103]], "relaxed_in": "r²SCAN+rVV10", "starting_structure": "a measured one from the Crystallography Open Database"}, "values": {"mean_charges_e": {"C": 0.1, "H": 0.03, "O": -1.16, "N": -1.29}, "charges_of_unlike_sites_e": {"C1": 0.03, "C2": -0.05, "C3": 0.01, "C4": -0.04, "C5": -0.05, "C6": 0.03, "C7": 0.02, "C8": -0.02, "C9": -0.01, "C10": 0.01, "C11": -0.04, "C12": -0.04, "C13": -0.04, "C14": -0.04, "C15": 0.47, "C16": -0.02, "C17": 0.47, "C18": 0.55, "C19": 0.56, "H1": 0.02, "H2": 0.06, "H3": 0.08, "H4": 0.0, "H5": 0.07, "H6": 0.0, "H7": -0.01, "H8": 0.01, "H9": 0.0, "H10": 0.06, "H11": 0.03, "H12": 0.05, "H13": 0.02, "H14": 0.06, "H15": 0.0, "H16": 0.05, "H17": 0.05, "H18": 0.07, "H19": 0.02}, "mean_basin_volumes_Å3": {"C": 9.4, "H": 6.7, "O": 11.8, "N": 16.9}}, "ground_state": {"method": "r²SCAN+rVV10", "program": "our DFT code", "energy_above_hull_meV_per_atom": 162, "magnetic_order": "none"}, "notes_on_the_results": {"notes": ["The remaining notes are on the crystal's structure and ground state.", "Its volume ends 5% smaller than in the measured structure from which it began. The calculation leaves out thermal and zero-point expansion."]}, "run_times": {"this_property": ["Our DFT code, r²SCAN+rVV10 single point with Bader charges (80 atoms, 60 k-points): 66 s on 16 vCPUs (Intel Xeon)."]}}